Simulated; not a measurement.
{"formula": "Cs2S2O6", "space_group": "P6_3mc", "property": "second-order optical susceptibility", "method": {"name": "r²SCAN perturbation theory to third order, for the electrons at low frequency with the ions held", "program": "The DFT code, with our own scripts for the figures over directions", "known_error": "In our tests on 17 crystals with gaps over 1.5 eV in r²SCAN, a main entry was typically 15% from the one measured with infrared light and at worst 3 times it, in NaNO₂, and small entries were far rougher."}, "notes": ["The response has local fields but no excitons, and keeps r²SCAN's own gap, which is about 6.1 eV on its k-mesh, though a mesh can miss the band edges.", "d is half of χ⁽²⁾, in Voigt's notation with x along a and z along c. Symmetry, and Kleinman's at low frequency, gives the entries that aren't listed, and all change sign in the inverted crystal.", "A powder's d is Kurtz and Perry's root mean square over orientations, which ignores phase matching. The largest d is a size, without its sign.", "Miller's ratio is the powder's d over the cube of the mean linear susceptibility.", "The remaining notes are on the crystal's structure and ground state.", "The gap in r²SCAN is typically 20 to 30% too narrow, by our tests."], "structure": {"cell": {"a": 6.349, "c": 11.672}, "sites": [["Cs", "2a", 0, 0, 0], ["Cs", "2b", "1/3", "2/3", 0.2395], ["S", "2b", "1/3", "2/3", 0.7207], ["S", "2b", "1/3", "2/3", 0.9053], ["O", "6c", 0.2044, 0.7956, 0.6909], ["O", "6c", 0.4619, 0.5381, 0.9376]], "relaxed_in": "r²SCAN", "starting_structure": "a measured one from the Crystallography Open Database"}, "values": {"powder_d_pm_per_V": 0.2, "largest_d_with_pump_and_harmonic_polarised_alike_pm_per_V": 0.23, "light_polarised_for_that_d": "at θ = 55° from z, at any φ", "d_pm_per_V": {"d31": 0.2, "d33": 0.02}, "refractive_indices_for_light_polarised": {"across c": 1.522, "along c": 1.539}, "miller_ratio_pm_per_V": 0.082}, "measured": ["Measured: refractive index 1.523 (at 589 nm, in the basal plane).", "Measured: refractive index 1.5438 (at 589 nm, along c)."], "ground_state": {"method": "r²SCAN", "program": "dft", "energy_above_hull_meV_per_atom": 18, "magnetic_order": "none"}, "run_times": {"this_property": ["r²SCAN DFPT Raman tensors and χ⁽²⁾ with their ground state (20 atoms, 18 k-points, further k-points of its own for the field's response): 5 s on one H100 GPU."]}}